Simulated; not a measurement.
{"formula": "SrAl2S4", "space_group": "Fddd", "property": "point defect", "of": {"defect": "Mg on Al's site", "site": ["Al", "32h", 0.084, 0.303, 0.2499]}, "method": {"name": "r²SCAN supercell at one k-point, searched from several starting structures in PBEsol, corrected for its size, and set against HSE06's band edges", "program": "VASP 6.6.1, with our DFT code for the band edges and the permittivity, and pydefect 0.10.1 for the correction", "known_error": "Twenty-four acceptors' levels were 0.26 eV from measured ones on average, and mostly too deep, and localised holes were up to 0.8 eV too deep; formation energies were 0.5 eV off for Schottky and Frenkel pairs, nearly all in halides, and a like calculation of neutral oxygen vacancies was 0.8 eV off."}, "notes": ["The remaining notes are on the crystal's structure and ground state.", "The gap in r²SCAN is typically 20 to 30% too narrow, by our tests."], "caution": "Some of these results are doubtful; see the notes after them.", "values": {"host_band_gap_eV": 4.81, "stable_charges": [3, 1, 0, -1], "further_charges_may_be_stable": true, "transition_levels": [{"charges": "+3/+1", "above_valence_band_eV": 0.1, "below_conduction_band_eV": 4.71}, {"charges": "+1/0", "above_valence_band_eV": null, "below_conduction_band_eV": null}, {"charges": "0/-1", "above_valence_band_eV": 1.08, "below_conduction_band_eV": 3.73, "kind": "hole localised at the defect"}], "formation_energy_with_fermi_level_at_valence_band_top_eV": {"+3": 0.3, "+1": 0.51, "0": 1.37, "-1": 2.45}, "formation_energy_with_fermi_level_in_mid_gap_eV": 0.04, "growth_for_these_energies": {"favours_the_defect": "most", "chemical_potentials_from_elements_at_0_K_eV": {"Mg": -3.35, "Al": -3.49}, "in_equilibrium_with": ["elemental S", "solid SrS from the Materials Project", "solid MgS from the Materials Project"]}, "unpaired_electrons": {"+3": 0, "+1": 0, "0": 1, "-1": 0}, "capture_of_a_carrier": {"charge_before": 0, "captures": "electron", "zero_phonon_line_eV": 3.73, "relaxation_energy_eV": 0.84, "mean_phonon_energy_meV": 34, "huang_rhys_factor": 24.9, "classical_barrier_to_nonradiative_capture_eV": 2.51, "emission_peak_if_radiative_eV": 2.9, "emission_width_at_300_K_eV": 0.52}}, "structure": {"origin_choice": 2, "cell": {"a": 12.174, "b": 20.55, "c": 21.04}, "sites": [["Sr", "8a", 0.125, 0.125, 0.125], ["Sr", "8b", 0.125, 0.125, 0.625], ["Sr", "16g", 0.125, 0.125, 0.3736], ["Al", "32h", 0.084, 0.303, 0.2499], ["Al", "32h", 0.1219, 0.2627, 0.7504], ["S", "32h", 0.0007, 0, 0.9189], ["S", "32h", 0.0009, 0.2503, 0.6693], ["S", "32h", 0.0097, 0.3459, 0.4992], ["S", "32h", 0.014, 0.0747, 0.7507]], "relaxed_in": "r²SCAN", "starting_structure": "a calculated one from the Materials Project"}, "ground_state": {"method": "r²SCAN", "program": "our DFT code", "energy_above_hull_meV_per_atom": 0, "magnetic_order": "none"}, "notes_on_the_results": {"notes": ["Charges from +3 to −1 were calculated, in a supercell of 56 atoms whose images lie 11.9 Å apart. There, at one mean-value k-point, away from Γ, VASP relaxed 22 defect structures with PBEsol, and then, with r²SCAN, the best at each charge that the defect held. A relaxation stops, often at its first step in the second functional, once it is predicted to gain under 4 meV more in the first or 8 meV in the second, and that gain is counted. One that runs out of steps may have up to 50 meV left. The size correction (after Kumagai and Oba) uses a static permittivity of 7.4 to 8.2 by axis. Of two sites it is on the one that is lowest at a charge of −1, by 0.05 eV in PBEsol. Its other charges were started only there, and on another site its levels may differ.", "Aligned by the mean electrostatic potential, HSE06's valence-band top lies 0.44 eV below r²SCAN's, and its conduction-band bottom 0.21 eV above r²SCAN's, whose gap is 4.16 eV with the supercell's settings. Unless it is said below, a deep level stays put while those edges move, so its depth changes by that edge's shift.", "The level (+3/+1) is where those two charges cross, but the charge +2 may be stable between them, since its electron might trap itself in so polar a crystal, and no distortion that would trap it was calculated. The charge of +1 may not be stable at all, since the state at a charge of +2 may lie lower. The level (+1/0) isn't settled, since if the localised hole comes out too deep, it comes out too near the valence band. The crossing (+1/−1) doesn't depend on that, and lies 0.97 eV above the valence-band top. At the level (0/−1) the hole is localised on a pair of S that were 3.56 Å apart. Its energy is taken from the orbital that it empties, in the distorted cell with that orbital filled, since r²SCAN would spread it out, and moves with the valence-band top from r²SCAN to HSE06.", "At a charge of −1, it has 4 S at 2.36 to 2.43 Å, where Al had 4 S at 2.24 to 2.27 Å. At a charge of +1, it has 4 S at 2.37 to 2.59 Å and 1 Al at 2.86 Å, where Al had 4 S at 2.24 to 2.27 Å and 1 Al at 2.99 Å (of which 1 S is now 3.10 Å away), and lies 1.0 Å off the site, and one Al atom has moved 1.1 Å away from the defect's site, and two S have formed a bond of 2.12 Å. At a charge of +3, it has 4 S at 2.37 to 2.53 Å, where Al had 4 S at 2.24 to 2.27 Å (of which 2 S are now 3.04 to 3.50 Å away), and lies 1.9 Å off the site, and one Al atom has moved 1.2 Å away from the defect's site, and two S have formed a bond of 2.11 Å. At a charge of 0 the defect has the localised hole. It is shared by two S, which close from 3.56 to 3.23 Å and hold 45% and 42% of its orbital.", "At a charge of 0 the defect can capture an electron from the conduction-band bottom, which frees 3.73 eV. The atoms then move, by 3.0 amu^½ Å in mass-weighted distance, and give 0.84 eV to phonons, so the emission peaks at 2.90 eV. Of that relaxation, 0.21 eV is the correction for the cell's size, mostly for the ions' polarisation beyond it. The motion and its forces are only those within the cell. By the forces that set off that motion, the phonons' mean energy is 34 meV, and so the Huang–Rhys factor is 25. That makes the band 0.39 eV wide at half its height in the cold, and 0.52 eV at 300 K. The two states' parabolas cross 2.5 eV up, which is the classical barrier to capture without light. Any error in HSE06's gap passes into these energies. Stiff modes rule the phonons' mean energy, so the Huang–Rhys factor is a lower bound. In our tests in GaN, this method's emission peaks were 0.15 to 0.9 eV too low.", "These further numbers aren't settled. A state at a charge of +2 isn't counted, since this method can't put a further, loosely held hole on the same footing as the trapped first one. If it is counted, then by r²SCAN's own states, at +3, +2, +1, 0 and −1, without the trapped one, the metastable (+3/+2) lies 0.19 eV above the valence-band top.", "By this method a hole also traps itself in the perfect crystal, by 0.33 eV, so no more than the rest of its depth binds it to the defect.", "These numbers aren't settled, and are only for information. Counted from the valence-band top, the runs put the level (+1/0) at 0.86 eV.", "With the Fermi level less than 2.36 eV below the conduction-band bottom its energy is below zero, so it would form until it had pushed the Fermi level back.", "The size correction reaches 1.8 eV, so the energy at a charge of +3 is less sure. The level (+3/+1) lies inside r²SCAN's own valence band, and would leave the gap if it moved with that edge to HSE06's. The level (+3/+1) lies so near the valence-band top that the charge +3 may not be stable. By this method, the last hole at a charge of +3 is bound hardly more deeply, if at all, than one that traps itself in the perfect crystal, which gains 0.33 eV with its self-interaction avoided. So it may belong or pass to the host, and that charge may not be stable. The charge 0 is stable by only 0.11 eV, which is within this method's error, so it may not be stable at all. This Mg has no valence electron left to give once the defect's charge is −1, so at +1 and +3 the further holes are on the host's atoms. Only the nearest neighbours are listed, so longer bonds may be left out. HSE06 often makes so wide a gap too narrow, by a few tenths of an eV or, in the widest, by over 2 eV, so levels may lie further from one edge or both than is given, and one just inside the true gap may be missed. The edges' error also passes into the formation energies of charged states, and of those with a shallow or localised carrier."]}, "run_times": {"this_property": ["Our DFT code, r²SCAN single point (56 atoms, 2×2×2 k-mesh): 31 s on 4 vCPUs (AMD EPYC).", "Our DFT code, HSE06 single point with band energies (56 atoms, 4 k-points, bands at 1 k-point): 3.6 min on 32 vCPUs (AMD EPYC).", "Our DFT code, r²SCAN single point with band energies (56 atoms, 3×3×3 k-mesh, bands at 4 k-points): 23 s on 16 vCPUs (AMD EPYC).", "Our DFT code, r²SCAN DFPT Γ-point phonons, permittivity and Born charges with their ground state (56 atoms, 2×2×2 k-mesh, further k-points of its own for the field's response): 3.5 min on 16 vCPUs (AMD EPYC).", "pydefect, finite-size charge corrections, 31 runs: 2 to 3 s each on 4 vCPUs, summing to 63 s.", "Its runs, timed or not, include those on the perfect crystal, and any on an element, but not those behind its hull of competing phases."]}}